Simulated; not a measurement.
{"formula": "PdBiSb", "space_group": "P4/nmm", "property": "orbital make-up of the electronic states", "method": {"name": "r²SCAN+rVV10, with Löwdin's projections of the states", "program": "our DFT code", "known_error": "In our tests on 61 crystals, our DFT code and VASP agreed within 0.05 eV on a centre and 1 point on a share nine times in ten, but another choice of orbitals often changes a share by 10 to 60% of itself, and typically moves a centre by 0.1 eV, or by 0.3 for an early metal's d and 0.7 for a metal's p."}, "notes": ["Our DFT code projects the states on free atoms' orbitals, made orthogonal by Löwdin's method, and our own script averages over energy, so counts and shares are approximate.", "A shell's centre is the mean energy of the middle 80% of its filled states, over all its element's atoms, and its marks are the means around their 10% and 90% points. Its count includes its share of the bonds, so a formally empty shell has one too.", "Energies are from the Fermi level, and states are counted down to −12 eV, or −17 for Bi 6s, Bi 6p, Sb 5s and Sb 5p. A shell may have gaps between its marks, so its centre is a mean and needn't be a level. Weight in a distant band can pull a mark far out, and the centre too.", "Densities of states are of both spins, and are converged to about 5%, except beside narrow peaks and in dips. Those at the Fermi level are averaged over about 0.1 eV, so beside a steep edge they take in its tail.", "The rest of the states lies in shells that aren't named, such as most elements' outer s, or in no orbital, as between the atoms. Most metals' empty p shells aren't projected on, so their neighbours' counts and shares take in part of that weight.", "These states are calculated without spin–orbit coupling, which would split Bi 6p and Sb 5p."], "caution": "The crystal's structure or ground state is in some doubt; see the notes after the results.", "values": {"filled_shells": {"Pd 4d": {"electrons_per_atom": 9.3, "centre_eV": -3.57, "lower_mark_eV": -5.0, "upper_mark_eV": -2.1}, "Bi 6s": {"electrons_per_atom": 1.9, "centre_eV": -10.95, "lower_mark_eV": -12.9, "upper_mark_eV": -4.0}, "Bi 6p": {"electrons_per_atom": 3.0, "centre_eV": -3.41, "lower_mark_eV": -7.2, "upper_mark_eV": -0.9}, "Sb 5s": {"electrons_per_atom": 1.8, "centre_eV": -9.29, "lower_mark_eV": -11.5, "upper_mark_eV": -2.3}, "Sb 5p": {"electrons_per_atom": 3.2, "centre_eV": -3.55, "lower_mark_eV": -7.0, "upper_mark_eV": -0.8}}, "states_at_the_fermi_level_per_eV_per_atom": 0.29, "mean_states_per_eV_per_atom_in_ranges_from_the_fermi_level": {"−1.5 to 0 eV": 0.49, "−0.3 to 0 eV": 0.22, "0 to 0.3 eV": 0.33, "0 to 1.5 eV": 0.41}, "shares_at_the_fermi_level_percent": {"Bi 6p": 33, "Sb 5p": 27, "Pd 4d": 19, "Sb 5s": 10, "Bi 6s": 5, "the rest": 7}, "states_at_the_fermi_level_per_eV_per_atom_of_its_element": {"Pd 4d": 0.17, "Bi 6s": 0.04, "Bi 6p": 0.29, "Sb 5s": 0.086, "Sb 5p": 0.24}}, "structure": {"origin_choice": 2, "cell": {"a": 4.722, "c": 6.652}, "sites": [["Pd", "2c", 0.25, 0.25, 0.2734], ["Bi", "2a", 0.75, 0.25, 0], ["Sb", "2b", 0.75, 0.25, 0.5]], "relaxed_in": "r²SCAN+rVV10", "starting_structure": "a calculated one from the Alexandria database"}, "ground_state": {"method": "r²SCAN+rVV10", "program": "our DFT code", "energy_above_hull_meV_per_atom": 53, "magnetic_order": "none"}, "notes_on_the_results": {"notes": ["Within 1.5 eV of the Fermi level the density of states, per eV and atom and averaged over about 0.1 eV, is highest (0.72) at −0.90 eV. Within 1.5 eV of the Fermi level it is lowest (0.20) at −0.20 eV.", "The remaining notes are on the crystal's structure and ground state.", "Another structure of this formula, one built by analogy with a form of PtBiSb, in space group P2_13, lies 36 meV per atom below the crystal."]}, "run_times": {"this_property": ["Our DFT code, r²SCAN+rVV10 single point with density of states (6 atoms, 384 k-points, 1,960-point k-mesh for the density of states): 14 s on 16 vCPUs (Intel Xeon)."]}}